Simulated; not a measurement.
{"formula": "Cr2CAs", "space_group": "P6_3/mmc", "property": "magnetocrystalline anisotropy and orbital moments", "method": {"name": "r²SCAN with spin–orbit coupling, in the projected form, by second variation, summed by tetrahedra", "program": "dft", "known_error": "On 20 ferromagnetic metals in our tests, given their measured structures and orders, it had the measured easy direction for 16 and the anisotropy constant within a factor of two for 10, but another order can reverse its sign. r²SCAN has no unique form for spins that can tilt. On 60 random magnets with small cells, in the DFT code but with smearing, older PAW data and coarser k-meshes, the spin–orbit part in its multicollinear form, which we trust less, differed from the projected form's by a median of 21%, and had the other sign for 6. In the projected form, second variation came within 10% of self-consistent runs for 56 of the 58 of those that had both."}, "notes": ["In the calculated order, spins are opposed in all of the Cr–Cr pairs at 2.69 Å and in none at 3.14 Å. The real crystal's pattern can be another.", "The anisotropy is for 0 K, and includes the dipolar energy. We haven't tested the orbital moments against measurements.", "The remaining notes are on the crystal's structure and ground state.", "r²SCAN puts the magnetic metals Cr, Fe and Co too low in energy beside many of their compounds, so one that has been made can seem unstable, most of all where that element is among its competing phases.", "r²SCAN can give a metal moments that are too large, or that the real one lacks, and can choose the wrong order."], "values": {"anisotropy_constant_MJ_per_m3": -0.3, "anisotropy_energy_meV_per_magnetic_atom": -0.045, "easy_plane_at_right_angles_to": "c", "direction_is_clear_of_the_k_point_error": false, "orbital_moments_μB": {"spins along c": {"Cr": -0.019, "As": 0.007}, "spins along a": {"Cr": -0.008, "As": 0.002}}}, "structure": {"cell": {"a": 3.138, "c": 11.201}, "sites": [["Cr", "4f", "1/3", "2/3", 0.589], ["C", "2a", 0, 0, 0], ["As", "2c", "1/3", "2/3", 0.25]], "relaxed_in": "r²SCAN", "starting_structure": "a calculated one from the Open Quantum Materials Database"}, "ground_state": {"method": "r²SCAN", "program": "dft", "energy_above_hull_meV_per_atom": 71, "magnetic_order": "antiferromagnetic"}, "notes_on_the_results": {"notes": ["Spin–orbit coupling is added to the collinear state by second variation. In r²SCAN the spin moments within atomic spheres are Cr ±2.02, As ±0.14 μB.", "The spins come out lying in the plane at right angles to c. Along c they cost 0.045 meV per magnetic atom more, so K = −0.304 MJ/m³, to within about 0.160 from the k-points and how they are summed. K is too near its error, so which direction is easier isn't settled.", "In meV per magnetic atom, the energy along a less that along c is made of +0.022 from spin–orbit coupling in second variation with smearing, −0.002 from removing the smearing and −0.066 from the dipolar fields between the atoms (without a sample's shape). Half the change in each element's spin–orbit energy is Cr +0.037, C −0.001, As −0.016. That splits what two elements cause together equally between them, and would add up to the first part if second order were exact.", "Orbital moments are means over a site's atoms, projected on orthogonalised (Löwdin) atomic orbitals, in second variation, and positive where parallel to the atom's spin.", "The dipolar part is summed over the spin density of the run without spin–orbit coupling. It leaves out each atom's field on itself, taking an atom to be all the points that lie nearest to it. With touching spheres as the atoms, it would be −0.064 meV per magnetic atom, in place of −0.066.", "In its projected form, r²SCAN sees the spin density only along the direction that is being tested, so a tilt of the spins away from that direction has no exchange field.", "The finest k-mesh has 15,552 points. The directions' energies are summed on it by tetrahedra, which have no smearing but converge more slowly with the k-mesh. The density, the spin and orbital moments and the elements' shares have a Gaussian smearing of 0.1 eV. The PAW data and the cutoff, of 528 eV, are the defaults of the DFT code."]}, "run_times": {"this_property": ["r²SCAN single point (8 atoms, 576 k-points, spin-polarised): 24 s on 4 vCPUs (Intel Xeon).", "NumPy and SciPy, dipolar sum over the spin density: 4 s on 4 vCPUs (Intel Xeon).", "r²SCAN single point with force-theorem magnetic anisotropy, continued from the converged state, 2 runs (8 atoms, 576 k-points, spin-polarised): 2.6 min (4,608-point k-mesh for the non-self-consistent bands) and 5.7 min (15,552-point k-mesh for the non-self-consistent bands) on 4 vCPUs (Intel Xeon).", "Together these used 35 vCPU-minutes."]}}